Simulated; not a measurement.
{"formula": "Cs2ReI6", "space_group": "Fm-3m", "property": "refractive index and optical absorption", "method": {"name": "r²SCAN+rVV10 by independent particles, moved to HSE06's gap, without excitons, local fields, phonons or spin–orbit coupling", "program": "dft", "known_error": "We have no test on magnets, and in our tests on 54 other crystals with direct gaps over 1.2 eV, it missed the refractive index measured below the gap by 3% on average."}, "notes": ["Spin–orbit coupling, which is left out, may change the gap and this spectrum.", "The onsets share the error of HSE06's gap. In our one test on a magnet of a 4d or 5d metal HSE06's gap was about 2 eV wider than the measured one, and in 44 magnetic insulators of 3d metals it missed by 0.7 eV on average.", "The remaining notes are on the crystal's structure and ground state.", "Without a U, the gap in r²SCAN+rVV10 of a compound with moments on an open d shell can be several times too narrow.", "With spin–orbit coupling a gap in r²SCAN+rVV10 is usually too narrow, so it needn't be nearer the real one than the gap without.", "The magnetic orders were compared without spin–orbit coupling, which is strong on Re, and can change which is lowest.", "r²SCAN+rVV10 can choose the wrong magnetic order, or give one to a crystal that really has none."], "caution": "Some of these results are doubtful; see the notes after them.", "structure": {"cell": {"a": 11.399}, "sites": [["Cs", "8c", 0.25, 0.25, 0.25], ["Re", "4a", 0, 0, 0], ["I", "24e", 0.2401, 0, 0]], "relaxed_in": "r²SCAN+rVV10", "starting_structure": "a calculated one, made by putting other elements into a structure from the Materials Project or the Crystallography Open Database and relaxing it with the learned potential PET-OMat"}, "values": {"refractive_index_at_long_wavelengths": 2.22, "electronic_permittivity": 4.94, "refractive_index_at_589_nm": 2.53, "abbe_number": null, "onset_of_direct_absorption_at_1_per_μm_eV": 2.36, "onset_above_band_gap_eV": 0.31, "onset_of_direct_absorption_at_10_per_μm_eV": 2.53, "direct_absorption_at_589_nm_per_μm": 0.057, "efficiency_of_an_ideal_solar_cell_0.5_μm_thick_by_direct_absorption_percent": 14.2}, "ground_state": {"method": "r²SCAN+rVV10", "program": "dft", "energy_above_hull_meV_per_atom": 0, "magnetic_order": "antiferromagnetic"}, "notes_on_the_results": {"notes": ["Every transition is moved up by 0.65 eV, which makes the least direct gap 2.05 eV, as in HSE06. That is also its band gap.", "The transition across r²SCAN+rVV10's least direct gap is forbidden or nearly so: its Kane energy 2|p|²/m is under 0.01 eV. The first transition at that point whose mean Kane energy is 1 eV or more lies 0.63 eV higher.", "Direct absorption that is under 1 per μm, but can still matter in a thick piece, begins at the least direct gap of 2.05 eV.", "Some polarisation reaches 1 per μm at 2.31 eV, and at 2.45 eV all of them do, a spread of 0.14 eV.", "Up to 9 eV, the mean ε₂, smoothed by 0.1 eV, has 5 peaks, of which the lowest in energy and the most prominent are 5.1 at 2.7 eV, 3.4 at 3.8 eV, 3.3 at 5.7 eV and 6.4 at 7.5 eV.", "Light of 589 nm lies above the direct gap, so the index there is the real part of a complex one, which we haven't tested and which can change fast with the wavelength. The mean index rises by 1.0404 from 656 to 486 nm, for an Abbe number of 1.5, which doesn't count, since the crystal absorbs at or near those wavelengths.", "Sunlight (AM1.5G) offers 13.5 mA/cm² above the band gap of 2.05 eV, of which a film 500 nm thick on a mirror, with no reflection at its front, absorbs 8.9. With only the radiative loss of a perfect absorber with that gap, a film's efficiency would be 14.2%.", "In a magnet one shift for all transitions is crude, and those within an ion's own shell, which colour many such crystals, are missing. Its magnetic order, with its orbitals, has less symmetry than the given structure, and so adds to any difference between polarisations. Domains, or warmth, would average that part out. If p, d or f levels of Re and I form a band edge, spin–orbit coupling mixes them, which can brighten a weak or forbidden transition, though not one that parity forbids, and can shrink the spread between polarisations.", "The order of its spins splits polarisations that the given structure makes alike, so the spread of the onsets is unsure, and the birefringence may owe something to that order.", "The remaining notes are on the crystal's structure and ground state.", "In its magnetic order, a distortion strains the crystal by up to 0.2%, which is averaged out in the structure that is given.", "The ground state's band edges weren't searched for again with spin–orbit coupling, so its gap with that may be too wide."]}, "run_times": {"this_property": ["HSE06 single point with band energies (18 atoms, 18 k-points, bands at 4 k-points, spin-polarised): 74 s on 32 vCPUs (Intel Xeon).", "r²SCAN+rVV10 single point with independent-particle optics (18 atoms, 64 k-points, 268 bands, k·p interpolation between the k-points, spin-polarised): 3.8 min on 16 vCPUs (Intel Xeon).", "r²SCAN+rVV10 single point with independent-particle optics (18 atoms, 64 k-points, 1 k-point for the optics, 43 empty bands, spin-polarised): 38 s on 16 vCPUs (Intel Xeon).", "Together these used 1.8 vCPU-hours."]}}